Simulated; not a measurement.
{"material": "AlN with Sc on 33.3% of the cation sites, as a (0001) film at +3% biaxial strain", "series": ["AlN with n Sc on cation sites, in a cell of 48 formula units, as a film at +3% strain: the number n changes", "AlN with 16 Sc on cation sites, in a cell of 48 formula units, as a film: the strain changes", "AlN with 16 X on cation sites, in a cell of 48 formula units, as a film at +3% strain: the element X changes"], "method": "Plane-wave PAW DFT in our DFT code, with static nuclei, in a neutral periodic cell of 48 formula units, Al32Sc16N48. Structures were searched with the learned potential PET-MAD, which also proposed the steps, and relaxed on r²SCAN+rVV10's forces at the k-point (¼, ¼, ¼). Values in r²SCAN, PBEsol and LDA are each relaxed again in that functional, on its own lattice, and HSE06's are single points on the r²SCAN+rVV10 structures. Energies, gaps and charges are taken on four k-points that include Γ, after a search for lower electronic states, which also tries spin in the main method, and in the others if the gap is narrow. A gap is between the last filled and the first empty level there, a defect's included. The smooth cutoff is centred at 570 eV, or 510 eV in HSE06. The film is a bulk cell with no surfaces, whose plane is held at this strain from the same composition's stress-free wurtzite phase (positive is tensile). Its height is free. The cations are in one fixed quasi-random arrangement. Coordinations are Hoppe's effective ones, with their weighted bond lengths. The dopants' and vacancies' sites aren't searched again in the reversed state, so it can differ in energy. Uniform reversal is a climbing elastic band on which the columns of atoms along c are held in step. The atoms are otherwise free. A barrier is its top over the starting state. That top wasn't tested for a second unstable direction, so a lower way may lie beside it. The polarisation is half the charge that a reversal moves along c, by Berry phases. Those phases, and the images' and the reversed state's energies, are at (¼, ¼, ¼). The steepest slope is the field along c at which the band's own path would run downhill throughout. Nothing is relaxed in a field, so it only estimates the intrinsic coercive field. Real films switch by nuclei and moving walls, at lower fields. The free path holds no atoms, and its barrier depends on the cell's size. It was searched with PET-MAD, on which its way between the saddles rests. The other methods have only the saddle that is highest in the main one.", "known_errors": ["The checks against measurements give mean differences, for r²SCAN+rVV10 unless another method is named. Our marks were set beforehand. A value's is in brackets, and changes between compositions or stresses have to be within 50% of their size, with 80% going the right way.", "The polarisation, against the remanent one of AlScN, AlBN, AlYN, AlGdN, GaScN and ZnMgO films: 7% off on 15 values (mark 10%); the changes are 37% off; 6 of 6 go the right way. This met our marks.", "The steepest slope of a uniform reversal's energy against its polarisation, in stress-free cells, against alloy films' coercive fields: 4.0 times as large on 9 values (mark 50%). This missed our marks. In clamped AlScN it's 6 times. Films switch by nuclei and moving walls.", "That slope's relative changes, against those of coercive fields: the changes are 39% off; 12 of 14 go the right way. This met our marks.", "Barriers have no measured values. Other dopants weren't checked, nor the effects of vacancies.", "VASP's r²SCAN+rVV10 differs by 1% on 6 barriers (of 228 meV per formula unit on average).", "In undoped crystals, on 24 barriers (of 409 meV per formula unit on average), the differences from the RPA are 3% for r²SCAN+rVV10, 4% for r²SCAN, 8% for PBEsol, 4% for LDA and 2% for HSE06.", "The free path is searched twice, the second time harder, and the lower sound one is kept. ", "Our DFT code warns that the Berry phases' mesh is coarse, but 2×2×4 k-points changed 7 polarisations by 0.2% at most.", "Another quasi-random arrangement of the dopants changed 12 uniform barriers by 4% on average, and 19 meV per formula unit at most."], "starting_state": {"r²SCAN+rVV10": {"a_A": 3.359, "c_A": 4.772, "c_over_a": 1.42, "mean_u": 0.4169, "least_and_most_buckling_of_a_column_A": [0.18, 0.49], "volume_per_cation_site_A3": 23.32, "by_element": {"Al": {"coordination": 4.0, "bond_A": 1.926, "bader_charge_e": 2.49}, "Sc": {"coordination": 4.2, "bond_A": 2.109, "bader_charge_e": 1.9}, "N": {"coordination": 3.8, "bond_A": 1.969, "bader_charge_e": -2.29}}, "mean_stress_in_the_plane_GPa": 7.2}, "gap_eV": {"r²SCAN+rVV10": 2.87, "HSE06": 3.73}}, "uniform_reversal": {"by the layered hexagonal structure": {"motion": "Each buckled layer flattens, and buckles the other way.", "barrier_meV_per_formula_unit": {"r²SCAN+rVV10": 65.2, "r²SCAN": 76.2, "PBEsol": 34.0, "LDA": 24.6, "HSE06": 65.4}, "polarisation_uC_per_cm2": {"r²SCAN+rVV10": 85.9, "r²SCAN": 88.4, "PBEsol": 79.5, "LDA": 76.9}, "steepest_slope_as_a_field_there_and_back_MV_per_cm": {"r²SCAN+rVV10": [9.2, 9.1], "r²SCAN": [10.4, 10.3], "PBEsol": [5.5, 5.4], "LDA": [4.5, 4.3]}, "reversed_state's_energy_meV_per_formula_unit": {"r²SCAN+rVV10": 1.2, "r²SCAN": 1.2, "PBEsol": 1.2, "LDA": 1.2}, "r²SCAN+rVV10": {"anions'_mean_travel_against_the_cations_A": 0.795, "effective_charge_of_an_anion_over_that_travel_e": -3.15, "images": {"charge_switched_uC_per_cm2": [0.0, 7.9, 16.8, 27.8, 42.1, 61.3, 86.7, 112.0, 130.0, 144.0, 154.9, 163.9, 171.8], "energy_meV_per_formula_unit": [0.0, 4.7, 15.8, 30.4, 46.2, 59.4, 64.7, 59.0, 46.4, 31.0, 16.7, 5.8, 1.2], "largest_force_left_eV_per_A": 0.03}}, "top": {"r²SCAN+rVV10": {"a_A": 3.359, "c_A": 4.357, "c_over_a": 1.297, "mean_u": 0.5009, "least_and_most_buckling_of_a_column_A": [-0.01, 0.0], "volume_per_cation_site_A3": 21.29, "by_element": {"Al": {"coordination": 4.2, "bond_A": 1.937, "bader_charge_e": 2.51}, "Sc": {"coordination": 4.7, "bond_A": 2.086, "bader_charge_e": 1.87}, "N": {"coordination": 4.3, "bond_A": 1.979, "bader_charge_e": -2.3}}, "mean_stress_in_the_plane_GPa": -8.9}, "gap_eV": {"r²SCAN+rVV10": 1.78, "HSE06": 2.59}}}}, "lowest_free_path_found": {"search": "PET-MAD relaxed 10 paths, towards 1 reversed state. The one that was kept, by its r²SCAN+rVV10 top, began as the route by the layered hexagonal structure, taken as a moving front. It has 13 high summits in PET-MAD, of which r²SCAN+rVV10 refined 1.", "barrier_meV_per_formula_unit": {"r²SCAN+rVV10": 39.9, "r²SCAN": 41.0, "PBEsol": 31.0, "LDA": 24.3, "HSE06": 38.5}, "r²SCAN+rVV10": {"barrier_eV_per_cell": 1.92, "barrier_over_the_lowest_uniform_one": 0.61, "columns_at_the_top": {"under a fifth of the way": 17, "on their way": 3, "over four fifths of the way": 4}}, "top": {"r²SCAN+rVV10": {"a_A": 3.359, "c_A": 4.698, "c_over_a": 1.398, "mean_u": 0.4582, "least_and_most_buckling_of_a_column_A": [-0.41, 0.46], "volume_per_cation_site_A3": 22.96, "by_element": {"Al": {"coordination": 3.9, "bond_A": 1.918, "bader_charge_e": 2.5}, "Sc": {"coordination": 4.3, "bond_A": 2.111, "bader_charge_e": 1.89}, "N": {"coordination": 3.8, "bond_A": 1.962, "bader_charge_e": -2.3}}, "mean_stress_in_the_plane_GPa": 3.4}, "gap_eV": {"r²SCAN+rVV10": 2.43, "HSE06": 3.28}}}, "changes": {"from": "AlN with Sc on 33.3% of the cation sites, as a (0001) film at 0% biaxial strain", "the barrier to uniform reversal by the layered hexagonal structure, in meV per formula unit": {"r²SCAN+rVV10": -163.6, "r²SCAN": -164.6, "PBEsol": -151.4, "LDA": -152.1, "HSE06": -162.0, "methods_agree_on_the_sign": "yes"}, "the barrier on the lowest free path found, in meV per formula unit": {"r²SCAN+rVV10": -22.0, "r²SCAN": -18.3, "PBEsol": -28.9, "LDA": -36.9, "HSE06": -19.8, "methods_agree_on_the_sign": "yes"}, "the polarisation that reverses by the layered hexagonal structure, in μC/cm²": {"r²SCAN+rVV10": -24.6, "r²SCAN": -22.9, "PBEsol": -28.9, "LDA": -31.7, "methods_agree_on_the_sign": "yes"}}, "r²SCAN+rVV10_structure_at_the_top_by_the_layered_hexagonal_structure": {"cell_A": [[10.078, 0.0, 0.0], [0.0, 11.637, 0.0], [0.0, 0.0, 8.715]], "fractional_positions": {"Al": "0.9987 0.0123 0.9770; 0.1609 0.2485 0.9773; 0.9972 0.1628 0.2333; 0.9942 0.0068 0.4806; 0.1580 0.2482 0.4800; 0.9939 0.1693 0.7245; 0.1581 0.4143 0.7254; 0.9963 0.6724 0.2329; 0.1592 0.9245 0.2313; 0.9920 0.4992 0.4819; 0.9936 0.6675 0.7224; 0.1588 0.9226 0.7264; 0.3306 0.1666 0.2320; 0.5027 0.4104 0.2336; 0.5060 0.2465 0.4768; 0.3355 0.4955 0.9781; 0.5049 0.7436 0.9739; 0.5055 0.9180 0.2327; 0.5095 0.7507 0.4843; 0.5077 0.9138 0.7257; 0.8346 0.2484 0.9760; 0.6702 0.1618 0.2367; 0.6719 0.9985 0.4802; 0.8320 0.2473 0.4822; 0.6730 0.1631 0.7232; 0.8332 0.4138 0.7249; 0.6658 0.4993 0.9769; 0.8383 0.9221 0.2356; 0.6716 0.4992 0.4823; 0.8320 0.7540 0.4813; 0.6745 0.6678 0.7249; 0.8378 0.9208 0.7219", "Sc": "0.1631 0.4110 0.2296; 0.9969 0.4976 0.9729; 0.1627 0.7566 0.9785; 0.1581 0.7548 0.4790; 0.3340 0.9965 0.9808; 0.5043 0.2503 0.9853; 0.3372 0.9991 0.4780; 0.3287 0.1693 0.7275; 0.5083 0.4155 0.7278; 0.3372 0.6681 0.2282; 0.3336 0.4929 0.4799; 0.3356 0.6689 0.7293; 0.6710 0.9993 0.9785; 0.8295 0.4102 0.2320; 0.8315 0.7569 0.9757; 0.6696 0.6664 0.2329", "N": "0.9976 0.0041 0.2326; 0.1618 0.2351 0.2326; 0.9951 0.1678 0.4815; 0.1498 0.4108 0.4819; 0.9980 0.0068 0.7261; 0.1499 0.2541 0.7260; 0.9976 0.1727 0.9773; 0.1749 0.4098 0.9746; 0.9956 0.5127 0.2327; 0.1557 0.7598 0.2299; 0.9853 0.6610 0.4832; 0.1529 0.9289 0.4784; 0.9964 0.5008 0.7226; 0.1528 0.7585 0.7276; 0.9968 0.6669 0.9744; 0.1523 0.9297 0.9802; 0.3363 0.9992 0.2310; 0.5024 0.2442 0.2378; 0.3318 0.1793 0.4753; 0.5151 0.4088 0.4779; 0.3347 0.9876 0.7277; 0.5132 0.2408 0.7261; 0.3222 0.1720 0.9833; 0.5022 0.4249 0.9827; 0.3427 0.4900 0.2289; 0.5040 0.7611 0.2325; 0.3437 0.6723 0.4807; 0.5158 0.9115 0.4822; 0.3223 0.4914 0.7301; 0.5162 0.7525 0.7267; 0.3424 0.6603 0.9784; 0.5038 0.9014 0.9774; 0.6693 0.9988 0.2375; 0.8338 0.2357 0.2346; 0.6690 0.1627 0.4787; 0.8320 0.4123 0.4854; 0.6712 0.9998 0.7223; 0.8315 0.2492 0.7242; 0.6794 0.1698 0.9820; 0.8204 0.4085 0.9728; 0.6568 0.4931 0.2338; 0.8428 0.7617 0.2366; 0.6710 0.6651 0.4846; 0.8361 0.9193 0.4816; 0.6815 0.5071 0.7258; 0.8338 0.7560 0.7212; 0.6613 0.6589 0.9745; 0.8481 0.9276 0.9774"}}, "run_times": ["one route's r²SCAN+rVV10 relaxations and elastic bands in our DFT code, with starts and steps from PET-MAD (96 atoms): 771 s on 8 vCPUs (AMD EPYC).", "a search for paths with PET-MAD, and its r²SCAN+rVV10 saddles in our DFT code, 2 runs (96 atoms): 2,625 to 4,395 s each on 16 vCPUs (AMD EPYC).", "r²SCAN+rVV10 single points in our DFT code, with a search for lower electronic states and Bader charges (96 atoms): 223 s on 16 vCPUs (AMD EPYC).", "the phases, bands and saddle relaxed again in r²SCAN, in our DFT code, with steps from PET-MAD (96 atoms): 370 s on 8 vCPUs (AMD EPYC).", "r²SCAN single points in our DFT code, with a search for lower electronic states (96 atoms): 103 s on 16 vCPUs (AMD EPYC).", "the phases, bands and saddle relaxed again in PBEsol, in our DFT code, with steps from PET-MAD (96 atoms): 397 s on 8 vCPUs (AMD EPYC).", "PBEsol single points in our DFT code, with a search for lower electronic states (96 atoms): 21 s on 16 vCPUs (AMD EPYC).", "the phases, bands and saddle relaxed again in LDA, in our DFT code, with steps from PET-MAD (96 atoms): 369 s on 8 vCPUs (AMD EPYC).", "LDA single points in our DFT code, with a search for lower electronic states (96 atoms): 33 s on 16 vCPUs (AMD EPYC).", "HSE06 single points in our DFT code, with a search for lower electronic states (96 atoms): 31 s on one H200.", "r²SCAN+rVV10 single points in our DFT code, with a search for lower electronic states and Berry phases (96 atoms): 282 s on 16 vCPUs (Intel Xeon).", "r²SCAN single points in our DFT code, with a search for lower electronic states and Berry phases (96 atoms): 287 s on 16 vCPUs (Intel Xeon).", "PBEsol single points in our DFT code, with a search for lower electronic states and Berry phases (96 atoms): 56 s on 16 vCPUs (AMD EPYC).", "LDA single points in our DFT code, with a search for lower electronic states and Berry phases (96 atoms): 71 s on 16 vCPUs (AMD EPYC)."]}